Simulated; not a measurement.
{"formula": "RbRuF5", "space_group": "C2/c", "property": "Bader charges", "method": {"name": "r²SCAN, with Bader's analysis of the density", "program": "our DFT code", "known_error": "In our tests on over 100 crystals, our DFT code's and VASP's mean charges of an element differed by 0.01 e in the median, and by about 0.3 e at most, in perchlorates, where our DFT code's match a calculation with all the electrons."}, "notes": ["A Bader charge is not an oxidation state: in a salt it's usually smaller, and in an alloy it also counts how the atoms share the space.", "Our own script averages the atoms' charges, and gives any maximum of the density on a bond between two like atoms of a non-metal or metalloid to those atoms.", "The remaining notes are on the crystal's structure and ground state.", "r²SCAN can choose the wrong magnetic order, or give one to a crystal that really has none."], "caution": "The crystal's structure or ground state is in some doubt; see the notes after the results.", "values": {"mean_charges_e": {"Rb": 0.94, "Ru": 2.21, "F": -0.63}, "mean_basin_volumes_Å3": {"Rb": 25.4, "Ru": 10.7, "F": 15.4}}, "structure": {"cell": {"a": 7.92, "b": 7.772, "c": 7.519, "beta": 93.48}, "sites": [["Rb", "4e", 0, 0.5362, 0.25], ["Ru", "4a", 0, 0, 0], ["F", "4e", 0, -0.0854, 0.25], ["F", "8f", 0.0674, 0.2293, 0.0663], ["F", "8f", 0.2307, 0.0556, 0.4947]], "relaxed_in": "r²SCAN", "starting_structure": "a calculated one from the Alexandria database"}, "ground_state": {"method": "r²SCAN", "program": "our DFT code", "energy_above_hull_meV_per_atom": 29, "magnetic_order": "antiferromagnetic"}, "notes_on_the_results": {"notes": ["The remaining notes are on the crystal's structure and ground state.", "The crystal's relaxation moved far from the starting structure.", "The crystal lies 29 meV per atom above another structure of this formula, one built by analogy in space group P2_12_12_1.", "Against the structure on which the magnetic orders were first compared, the lowest one's relaxation shifts atoms by up to 0.09 Å.", "Without a U, the gap in r²SCAN of a compound with moments on an open d shell can be several times too narrow.", "The ground state leaves out spin–orbit coupling, which is strong on Ru, and can change or remove the moments, and with them the order and any gap."]}, "run_times": {"this_property": ["Our DFT code, r²SCAN single point with Bader charges (14 atoms, 192 k-points, spin-polarised): 62 s on 16 vCPUs (Intel Xeon)."]}}